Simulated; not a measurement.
{"formula": "Hf3Si2", "space_group": "P4/mbm", "property": "relaxed structure and ground state", "method": {"name": "revPBE", "program": "dft", "in_general": "The crystal is relaxed with density functional theory in a plane-wave PAW code, using revPBE, a GGA functional, with spin. DFT starts from a learned potential's guess (PET-MAD or PET-OMat) where that lies near the starting structure, and from the starting structure too where the guess goes far. A few collinear magnetic orders are tried wherever a moment survives, and the relaxation keeps the starting symmetry unless such an order lowers it. All this is at 0 K, for perfectly ordered crystals, without zero-point energy, spin–orbit coupling, a Hubbard U or long-range dispersion forces."}, "structure": {"cell": {"a": 7.062, "c": 3.69}, "sites": [["Hf", "2a", 0, 0, 0], ["Hf", "4h", 0.1732, 0.6732, 0.5], ["Si", "4g", 0.3761, 0.8761, 0]], "relaxed_in": "revPBE", "starting_structure": "a calculated one from the Materials Project", "before_relaxation": {"space_group": "P4/mbm", "cell": {"a": 6.99, "c": 3.663}, "sites": [["Hf", "2a", 0, 0, 0], ["Hf", "4h", 0.1732, 0.6732, 0.5], ["Si", "4g", 0.3764, 0.8764, 0]]}}, "values": {"volume_Å3_per_atom": 18.4, "density_g_per_cm3": 10.68, "formation_energy_eV_per_atom": -0.777, "band_gap_eV": 0.0, "magnetic_order": "none"}, "notes_on_the_results": {"notes": ["Relaxed Hf₃Si₂: space group P4/mbm, 10 atoms in the primitive cell, 18.40 Å³ per atom, 10.68 g/cm³", "Neighbours: Hf1 has 4 Si at 2.80 Å and 10 Hf (8 at 3.20 and 2 at 3.69 Å). Hf2 has 6 Si (2 at 2.74 and 4 at 2.82 Å) and 11 Hf (4 at 3.20, 1 at 3.46 and 6 at 3.69 Å). Si has 1 Si at 2.48 Å and 8 Hf (2 at 2.74, 2 at 2.80 and 4 at 2.82 Å).", "Formation energy: −0.777 eV per atom, from hcp Hf (space group P6_3/mmc) and Si (space group Fd-3m).", "Magnetism: no moments. No lower state came from starting with parallel or opposed spins.", "Band gap (revPBE): none, so it is a metal. The density of states at the Fermi level, averaged over about 0.1 eV, is 0.72 per eV per atom."]}, "run_times": {"this_calculation": ["revPBE single point, 12 runs: from 6 s (10 atoms, 180 k-points, light settings) to 26 s (20 atoms, 96 k-points, spin-polarised, light settings) on 4 vCPUs (AMD EPYC), summing to 3.0 min.", "revPBE single point (20 atoms, 96 k-points, spin-polarised, light settings): 15 s on 16 vCPUs (AMD EPYC).", "revPBE relaxation (10 atoms, 216 k-points, 6 steps): 18 s on 4 vCPUs (AMD EPYC).", "revPBE single point with band energies (10 atoms, 224 k-points, bands at 138 k-points): 22 s on 4 vCPUs (AMD EPYC).", "Together these used 19 vCPU-minutes."]}}